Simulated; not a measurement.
{"subject": "Segregation of Ti to the coincidence interface of Cu(111) with N-terminated WC-type TaN(0001)", "series": ["Guests at the coincidence interface of Cu(111) with N-terminated WC-type TaN(0001), in which the guest changes", "Ti at the interfaces of Cu (fcc), in which the other material or the faces that meet changes"], "method": "Plane-wave PAW r²SCAN, at a cutoff of 510 eV, with no spin–orbit coupling, zero-point energy or entropy. The periodic cell has 147 sites and one guest for every 0.66 nm² of the interface, 8.8 Å from its images. Its size is fixed, and its second interface, whose atoms are held, is 14.0 Å away across the Cu. The learned potential PET-MAD proposed forms at the interface from 19 starts. r²SCAN relaxed 3 of those forms, mostly the likeliest to be lowest. The perfect crystal, in a cell of 108 sites, was searched likewise. The starts had the guest both on sites and in holes, and an atom that it replaces goes to the perfect crystal. A guest beside a vacancy wasn't tried, and a large one may lie lower there. Nor was it tried on the sites of the TaN or inside that, where it may lie lower. Relaxations ran to 0.015 eV/Å, looser than the program's default, on 6 k-points with a Gaussian smearing of 0.25 eV. Each energy is a single point on 35 k-points, at a smearing of 0.15 eV, with a search for lower electronic states, extrapolated to no smearing. In those the program solves a few k-points and interpolates to the rest, which isn't its default, and the search's trials take a coarser mesh. The other cells' meshes are about as dense. The other methods are such single points on r²SCAN's lowest structures, scaled to their own volume of Cu: PBEsol (480 eV, lengths × 0.9964) and RPBE (480 eV, lengths × 1.0269). Neighbours are an element's atoms up to 1.25 times as far as its nearest. A segregation energy is a form's energy less that of the guest's lowest form in the perfect crystal, so a negative one means that the interface binds it. Whether the guest would dissolve or precipitate isn't tested.", "known_errors": "In our tests on 6 cases at interfaces, twice the area moved the lowest segregation energy by 0.04 eV on average (8% of the mean size, and at most 0.11 eV), and the change in the work of separation by 0.07 eV on average (8% of the mean size, and at most 0.18 eV). Harder searches on other potentials found a form over 0.05 eV lower, in the bulk or at the interface, in none of 20 random cases, and on the faces in 4 of 20. None of those tests had a compound wire or SiO2. ", "lab_check": "Too few measurements could be compared to pass or fail our segregation energies at interfaces. Against the only one, a loosely measured enthalpy at Al's interface with Al₂O₃, r²SCAN bound the guest too weakly, by 57% of the measured size.", "clean_interface": {"method": "r²SCAN", "surface_cells_of_wire_and_partner": [4, 3], "angle_between_their_shortest_lattice_vectors_deg": 30.0, "wire_strain_percent": 0, "partner_principal_strains_percent": [-0.6, -0.6], "wire_thickness_A": 14.0, "partner_thickness_A": 9.9, "wire_atoms_in_a_full_layer": 12, "wire_atoms_added_at_the_interface": 0, "wires_outer_layers": [{"atoms": 12, "spacing_from_the_partners_first_layer_A": 1.65}], "pairs_across_the_interface": {"Cu-N": {"shortest_A": 1.88, "within_2.44_A": {"pairs_per_nm2": 31.6, "mean_A": 2.1}}, "Cu-Ta": {"shortest_A": 2.92, "within_3.62_A": {"pairs_per_nm2": 40.6, "mean_A": 3.34}}}, "work_of_parting_one_layer_within_the_wire_J_m2": 3.32, "found_by": "learned potentials' searches over translations and the number of the wire's atoms, with the lowest forms relaxed in r²SCAN. The orientation and termination were chosen, and the interface was kept sharp."}, "doubts": ["Some of these results are doubtful; see the notes after them."], "in_the_perfect_crystal": [{"form": "in place of Cu", "r²SCAN": {"site_without_the_guest": {"neighbours": "12 Cu at a mean 2.53 Å", "Voronoi_volume_A3": 11.4}, "guest_to_neighbours_A": {"Cu": [2.57, 2.57, 2.57, 2.57, 2.57, 2.57, 2.57, 2.57, 2.57, 2.57, 2.57, 2.57]}, "guest_Voronoi_volume_A3": 12.0, "largest_move_of_the_host_A": 0.04, "guest_Bader_charge_e": 1.39, "guest_Hirshfeld_moment_muB": 0.0}, "PBEsol": {"guest_Hirshfeld_moment_muB": 0.0}, "RPBE": {"guest_Hirshfeld_moment_muB": 0.0}}], "at_the_interface": [{"form": "in place of Cu, 0.3 Å from the plane", "such_places_per_nm2": 13.55, "r²SCAN": {"site_without_the_guest": {"neighbours": "2 N at a mean 2.13 Å, 9 Cu at a mean 2.54 Å and 3 Ta at a mean 3.39 Å", "Voronoi_volume_A3": 10.9}, "guest_off_that_site_A": 0.86, "guest_to_neighbours_A": {"N": [1.93, 1.94, 2.04], "Cu": [2.54, 2.63, 2.67, 2.69, 2.7, 2.84, 2.9, 2.97, 3.11]}, "guest_Voronoi_volume_A3": 10.8, "largest_move_of_the_host_A": 0.59, "guest_Bader_charge_e": 1.71, "guest_Hirshfeld_moment_muB": 0.0, "segregation_energy_eV": -3.12}, "PBEsol": {"guest_Hirshfeld_moment_muB": 0.0}, "RPBE": {"guest_Hirshfeld_moment_muB": 0.0}}, {"form": "in place of Cu, 1.0 Å from the plane (the tightest site)", "such_places_per_nm2": 4.52, "r²SCAN": {"site_without_the_guest": {"neighbours": "1 N at a mean 1.88 Å and 9 Cu at a mean 2.50 Å", "Voronoi_volume_A3": 10.5}, "guest_to_neighbours_A": {"N": [1.81]}, "guest_Voronoi_volume_A3": 11.0, "largest_move_of_the_host_A": 0.08, "guest_Bader_charge_e": 1.52, "guest_Hirshfeld_moment_muB": 0.0, "segregation_energy_eV": -0.46}}, {"form": "in place of Cu, 2.8 Å from the plane (the roomiest site)", "such_places_per_nm2": 4.52, "r²SCAN": {"site_without_the_guest": {"neighbours": "12 Cu at a mean 2.54 Å", "Voronoi_volume_A3": 11.5}, "guest_to_neighbours_A": {"Cu": [2.55, 2.55, 2.55, 2.57, 2.57, 2.58, 2.58, 2.58, 2.58, 2.59, 2.59, 2.59]}, "guest_Voronoi_volume_A3": 12.1, "largest_move_of_the_host_A": 0.06, "guest_Bader_charge_e": 1.41, "guest_Hirshfeld_moment_muB": 0.0, "segregation_energy_eV": 0.05}}], "lowest_form": {"segregation_energy_eV": {"r²SCAN": -3.12, "PBEsol": -3.01, "RPBE": -3.06}, "agreement": "The methods agree on the sign. In r²SCAN, PBEsol and RPBE the interface binds the guest. They span 0.11 eV, or 4% of the largest."}, "cohesion": {"method": "The cell is parted between its two materials by 13 Å of vacuum, with a dipole correction, and relaxed. The change in the work of separation is the guest's energy on the faces less that in its lowest form at the interface (Rice and Wang's measure), so a positive one strengthens it and a negative one embrittles it. This is ideal brittle parting, with no plasticity, and it matters only as far as the guest gathers there. r²SCAN relaxed 4 of the potential's forms on the faces. The two materials stay joined at the cell's second interface.", "lab_check": "This sort missed its lab check, of the sign of a guest's effect on adhesion. With the guest in the lowest form that counted on either face, r²SCAN (in some cases r²SCAN+rVV10) had the right sign in 12 of 13 cases where it lowers a measured adhesion, and in 6 of 11 where it raises one (3 of 11 before we found values on oxides' faces unsound, and stopped counting them). With the guest kept on the wire's face those were 9 of 13 and 9 of 11. Most of the measurements are loose, and a bare face can be far more reactive than a real one.", "doubts": ["Some of these results are doubtful; see the notes after them."], "with_the_guest_on_the_face_of_the_wire": {"form": "in place of Cu, 1.9 Å beneath the outermost plane of the face of Cu", "r²SCAN": {"site_without_the_guest": {"neighbours": "12 Cu at a mean 2.52 Å", "Voronoi_volume_A3": 11.3}, "guest_to_neighbours_A": {"Cu": [2.53, 2.53, 2.53, 2.56, 2.56, 2.56, 2.56, 2.56, 2.56, 2.63, 2.64, 2.64]}, "guest_Voronoi_volume_A3": 12.0, "largest_move_of_the_host_A": 0.14, "guest_Bader_charge_e": 1.4, "guest_Hirshfeld_moment_muB": 0.0, "change_in_work_function_eV": -0.03, "segregation_energy_eV": -0.04}, "PBEsol": {"guest_Hirshfeld_moment_muB": 0.0}, "RPBE": {"guest_Hirshfeld_moment_muB": 0.0}, "change_in_work_of_separation_eV_per_guest": {"r²SCAN": 3.09, "PBEsol": 2.97, "RPBE": 3.04}, "at_this_coverage": {"r²SCAN": {"J_m2": 0.75, "percent_of_the_clean_work": 31.3}}, "agreement": "The methods agree on the sign. In r²SCAN, PBEsol and RPBE it raises the work of this parting, which isn't the easiest. They span 0.12 eV, or 4% of the largest."}, "with_the_guest_on_the_face_of_the_other_material": {"form": "added, 1.1 Å beyond the outermost plane of the face of TaN", "r²SCAN": {"guest_to_neighbours_A": {"N": [1.86, 1.86, 1.86]}, "largest_move_of_the_host_A": 0.17, "guest_Bader_charge_e": 1.83, "guest_Hirshfeld_moment_muB": 0.08, "change_in_work_function_eV": -2.55, "segregation_energy_eV": -4.19}, "PBEsol": {"guest_Hirshfeld_moment_muB": 0.0}, "RPBE": {"guest_Hirshfeld_moment_muB": 0.05}, "change_in_work_of_separation_eV_per_guest": {"r²SCAN": -1.07, "PBEsol": -0.93, "RPBE": -0.24}, "at_this_coverage": {"r²SCAN": {"J_m2": -0.26, "percent_of_the_clean_work": -10.8}}, "agreement": "The methods agree on the sign. In r²SCAN, PBEsol and RPBE it lowers the work of separation of the interface. They span 0.83 eV, or 78% of the largest."}, "notes_on_the_results": {"doubts": ["So its faces are metastable, and the value of a guest that disturbs them is unsure by up to about 1.1 eV."]}}, "structure": {"about": "The lowest form at the interface, relaxed in r²SCAN, in Å, from the guest outwards. The interface is normal to z.", "cell": [[7.585, 4.379, 0.0], [-7.585, 4.379, 0.0], [0.0, 0.0, 23.935]], "atoms": "Ti 0.00 0.00 0.00; N 1.59 0.09 1.09; N -0.89 -1.34 1.08; N -0.88 1.50 1.06; Cu -1.20 2.11 -0.76; Cu -2.54 -0.13 -0.67; Cu 1.40 2.17 -0.68; Cu -1.19 -2.33 -0.63; Cu 2.63 -0.13 -0.61; Cu 1.39 -2.38 -0.69; Ta 0.77 -1.37 2.39; Cu -1.14 0.49 -2.62; Ta 0.77 1.59 2.35; Ta -1.79 0.12 2.34; Cu 1.37 0.53 -2.59; Cu 0.13 -1.67 -2.62; N 1.59 -2.79 1.15; N 1.59 3.05 1.08; N -3.46 0.12 1.08; Cu 0.13 2.71 -2.70; Cu -2.39 -1.67 -2.68; Ta 3.29 0.12 2.34; Ta -1.78 -2.80 2.34; Cu 2.63 -1.66 -2.67; N 1.59 0.13 3.83; N -0.94 -1.33 3.83; Ta -1.77 3.03 2.31; N -0.94 1.58 3.81; Cu -3.72 2.08 -0.62; Cu 0.10 4.27 -0.58; Cu 3.92 1.99 -0.70; N 4.12 -1.33 1.08; Cu -2.43 2.71 -2.70; N 4.13 1.58 1.14; Cu -3.70 0.54 -2.65; Cu 2.69 2.70 -2.68; Cu 3.93 0.48 -2.63; Cu 0.16 1.16 -4.70; Cu -1.10 -1.02 -4.71; Cu -4.93 -0.17 -0.45; N 1.59 -2.80 3.83; Cu 1.41 -1.01 -4.71; Ta -4.30 -1.34 2.31; Ta -4.29 1.59 2.31; N 1.59 3.05 3.81; N -3.47 0.13 3.81; Cu 5.18 -0.17 -0.42; Cu -2.37 1.16 -4.71; Ta 0.74 -1.33 5.25; Ta 0.74 1.60 5.24; Ta -1.79 0.14 5.23; Cu 2.69 1.16 -4.70; Cu 0.16 -3.22 -4.68; N 4.12 -1.33 3.81; N 4.12 1.59 3.82; Cu -1.11 3.36 -4.72; Cu 1.43 3.36 -4.72; Cu -3.63 -1.02 -4.72; Ta 3.27 0.14 5.23; Ta -1.79 -2.78 5.23; Cu 3.94 -1.02 -4.73; Ta -1.79 3.05 5.23; Cu -6.19 0.48 -2.63; N 6.65 0.12 1.09; Cu 0.19 -0.36 -6.76; N 1.58 0.15 6.66; N -0.95 -1.31 6.65; Cu -4.91 1.17 -4.71; N -0.95 1.60 6.65; Ta -4.32 -1.32 5.23; Cu 6.43 0.50 -2.61; Ta -4.31 1.60 5.23; Cu -1.07 1.83 -6.77; Cu 5.22 1.16 -4.70; Cu 1.46 1.83 -6.76; Cu -2.33 -0.36 -6.76; Ta -6.84 0.12 2.31; Cu 2.72 -0.36 -6.76; Cu -1.07 -2.55 -6.75; Cu 1.45 -2.55 -6.77; N 1.58 -2.78 6.65; N 1.58 3.06 6.65; N -3.48 0.14 6.65; N 6.64 0.12 3.81; Cu 0.19 4.02 -6.76; Cu -3.60 1.83 -6.77; N 4.11 -1.32 6.65; N 4.11 1.60 6.65; Cu 3.99 1.83 -6.77; Ta 0.72 -1.30 8.14; Ta 0.73 1.62 8.14; Ta -1.80 0.15 8.14; Cu -4.86 -0.36 -6.77; Cu 5.25 -0.36 -6.77; Ta -6.84 0.13 5.23; Ta 3.25 0.15 8.14; Ta -1.80 -2.76 8.14; Cu -1.04 0.29 -8.82; Ta -1.80 3.08 8.14; Cu 1.49 0.30 -8.80; Cu 0.22 -1.88 -8.83; Cu 0.24 2.49 -8.82; Cu -2.29 -1.89 -8.82; Ta -4.33 -1.30 8.14; Ta -4.33 1.62 8.14; N 6.63 0.14 6.65; Cu 2.76 -1.89 -8.83; Cu -2.30 2.49 -8.83; N -0.96 1.62 9.29; Cu -3.56 0.30 -8.80; N -0.96 -1.30 9.40; N 1.57 0.16 9.40; Cu 2.75 2.49 -8.83; Cu 4.01 0.29 -8.82; N 1.57 -2.76 9.29; N 1.57 3.08 9.40; N -3.49 0.16 9.40; N 4.10 1.62 9.29; N 4.10 -1.30 9.40; Ta -6.86 0.15 8.14; Cu -6.10 0.29 -8.82; Cu 0.27 0.94 -10.85; Cu 6.55 0.30 -8.80; Cu 0.33 -0.62 10.96; Cu -1.00 -1.23 -10.93; Cu 1.54 -1.22 -10.87; Cu -2.29 0.96 -10.86; Cu 1.51 1.62 10.96; Cu -2.19 -0.53 10.96; Cu 2.77 0.96 -10.86; Cu -0.96 1.62 11.16; Cu 2.86 -0.53 10.96; Cu -1.01 -2.76 10.96; Cu -0.98 3.16 -10.87; Cu 0.24 -3.42 -10.86; Cu 1.53 3.15 -10.93; Cu -3.51 -1.22 -10.87; N 6.63 0.16 9.40; Cu 1.57 -2.76 11.16; Cu 0.33 3.85 10.96; Cu -3.54 1.62 10.96; Cu 4.06 -1.23 -10.93; Cu -4.78 0.94 -10.85; Cu -4.73 -0.62 10.96; Cu 4.10 1.62 11.16; Cu 5.33 0.94 -10.85; Cu 5.39 -0.62 10.96"}, "notes_on_the_results": {"doubts": ["In its lowest form at the interface the two sides have sheared by 0.4 Å, which one atom couldn't do to a wide interface, so its energy depends on the cell's coverage."]}, "run_times": ["relaxations with the learned potential PET-MAD, which propose the guest's sites, 3 runs (108 to 147 atoms): 96 to 742 s each on 16 vCPUs (AMD EPYC).", "r²SCAN relaxation, 5 runs (108 to 147 atoms): 95 to 1,295 s each on 8 vCPUs (AMD EPYC, Intel Xeon).", "r²SCAN relaxation, in which at least one calculation stopped for want of memory, 2 runs: 234 to 324 s each on 8 vCPUs (AMD EPYC).", "r²SCAN relaxation, 4 runs (108 to 148 atoms): 14 to 72 s each on one H200.", "r²SCAN single point, with a search for lower electronic states, in the DFT code, 6 runs (108 to 148 atoms): 36 to 211 s each on one H200.", "r²SCAN single point, with a search for lower electronic states, in the DFT code (108 atoms): 718 s on 16 vCPUs (AMD EPYC).", "PBEsol stresses of the perfect crystal, for its lattice, in the DFT code (1 atoms): 4 s on 16 vCPUs (AMD EPYC).", "PBEsol single point, with a search for lower electronic states, in the DFT code, 3 runs (108 to 147 atoms): 439 to 1,109 s each on 16 vCPUs (AMD EPYC).", "PBEsol single point, with a search for lower electronic states, in the DFT code, 4 runs (108 to 148 atoms): 22 to 73 s each on one H200.", "RPBE stresses of the perfect crystal, for its lattice, in the DFT code (1 atoms): 5 s on 16 vCPUs (AMD EPYC).", "RPBE single point, with a search for lower electronic states, in the DFT code, 3 runs (108 to 147 atoms): 525 to 1,331 s each on 16 vCPUs (AMD EPYC, Intel Xeon).", "RPBE single point, with a search for lower electronic states, in the DFT code (108 atoms): 30 s on one H100.", "r²SCAN relaxation, 3 runs (147 atoms): 617 to 2,305 s each on 16 vCPUs (AMD EPYC, Intel Xeon).", "RPBE single point, with a search for lower electronic states, in the DFT code, 3 runs (147 to 148 atoms): 35 to 107 s each on one H200.", "r²SCAN relaxation, in which at least one calculation stopped for want of memory, 2 runs: 806 to 1,039 s each on 16 vCPUs (Intel Xeon).", "r²SCAN relaxation, 2 runs (147 atoms): 775 to 6,401 s each on 32 vCPUs (Intel Xeon).", "r²SCAN relaxation (147 atoms): 30 s on one H100.", "r²SCAN single point, with a search for lower electronic states, in the DFT code (147 atoms): 184 s on one H100.", "r²SCAN single point, with a search for lower electronic states, in the DFT code, 2 runs (147 atoms): 1,587 to 7,586 s each on 32 vCPUs (AMD EPYC 9755, Intel Xeon).", "PBEsol single point, with a search for lower electronic states, in the DFT code (147 atoms): 1,484 s on 32 vCPUs (Intel Xeon).", "RPBE single point, with a search for lower electronic states, in the DFT code (147 atoms): 2,158 s on 32 vCPUs (Intel Xeon)."]}